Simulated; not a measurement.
{"material": "amorphous SiO₂/largely crystalline HfO₂ with an oxide layer of 50% Al and 50% Y", "family": "dipole layers between amorphous silica and largely crystalline hafnia", "design": {"dopant": "Y", "codopant": "Al", "share": 50}, "added_cations_1e14_per_cm2": {"Al": 3.63, "Y": 3.63}, "method": "Learned potentials made this structure. NEP89 quenched the two films, and PET-MAD relaxed them, and then, with every mass set to 25 u, melted the middle of the stack at 5000 K, held it at 3200 K for 4.5 ps, cooled it to 1400 K in 9 ps and then to 100 K, and relaxed it. r²SCAN at 500 eV (PAW, Γ point, dipole correction) then relaxed it for up to 12 steps, towards 0.12 eV/Å. Atoms tagged 0 stayed where the potentials put them, and those tagged 2 moved as one body. The undoped stacks' and crystalline oxides' values were calculated beforehand in the DFT code, with the same PAW files. A threshold shift is the vacuum step of a blank, which is the same stack with a layer of HfO₂, less this stack's.", "check_against_measurements": "This method missed its check: for six elements, differences between mean shifts were 0.32 V off, where 0.25 was allowed and predicting no change gives 0.44. That supports a large change's direction, and not its size. The other quantities are unchecked. Measured with Al alone, in other stacks: +40 mV for each 10¹⁴/cm² (Suarez-Segovia et al., IEEE Electron Device Letters), and +0.12 V for 0.56 nm of its oxide (Zheng et al., IEEE Transactions on Electron Devices, 2022). Measured with Y alone, in other stacks: −0.14 V for 0.1 nm of its oxide, and −0.22 V for 0.7 nm (Zheng et al., IEEE Transactions on Electron Devices, 2022).", "limits": "There is no silicon channel, gate metal or fixed charge, and the layer was put at the interface by hand. The potentials have no explicit long-range electrostatics. PET-MAD's energies favour large dipoles more than r²SCAN's do, so it probably exaggerates differences between layers. The slab's free faces can set its gap. The melt's height is fixed by an assumed volume for each oxide, which the added thickness mostly repeats.", "note": "This is one small glass. Its step scatters from glass to glass by 0.6 to 1.2 V, depending on the layer, so only the mean of many is a prediction. A state's shares are as the DFT code divides it among the atoms, and another division would give other shares.", "zero_of_the_shifts": "The blank only adds HfO₂ to HfO₂, which should shift nothing, yet its vacuum step lies 0.26 ± 0.05 V from that of the stack with no layer, for an unknown cause. So the zero of these shifts is unsure by about that much, and those from the blank were mostly more negative than the measured ones. This layer's mean shift is negative from the blank and positive from the stack with no layer, so the calculation doesn't show which way it moves a threshold.", "threshold_shift_of_all_cells_V": {"mean": -0.181, "standard_error": 0.07, "cells": 128, "mean_from_the_stack_with_no_layer": 0.084}, "r2SCAN": {"vacuum_step_hafnia_less_silica_eV": -0.936, "slab_gap_eV": 4.277, "highest_filled_state_shares": {"Si": 0.02, "O": 0.95, "Hf": 0.01, "Al": 0.0, "Y": 0.02}, "lowest_empty_state_shares": {"Si": 0.0, "O": 0.41, "Hf": 0.58, "Al": 0.0, "Y": 0.01}, "threshold_shift_V": -0.026, "largest_force_left_eV_per_angstrom": 0.105, "dopants": {"Al": {"effective_coordination_number": 4.54, "oxygen_bond_angstrom": 1.821, "share_of_its_oxygens_on_Si": 0.12, "share_of_its_oxygens_on_Hf": 0.94}, "Y": {"effective_coordination_number": 5.39, "oxygen_bond_angstrom": 2.268, "share_of_its_oxygens_on_Si": 0.43, "share_of_its_oxygens_on_Hf": 0.7}}, "Si_O_Si_bridges": 43, "oxygens_on_one_Si": 10, "O_O_bonds": 0}, "structure_from_the_learned_potentials": {"cell_angstrom": [10.5, 10.5, 29.0], "elements": "Si O Si O O Si Si O Si O O O O Si O Si O O O O Si O Si O O Si Si Si O O O O Si O O Si O O O Si O O O Si O Si O O O O O O O Si Si O O O O O O O Si Si Si O Si O O Si O O Hf Hf Hf Hf Hf O O O Hf Hf O Hf Hf O O O O O O Hf O O O O O O Hf Hf O Hf O O O O O O Hf O O O Hf O Hf O Hf Hf O O O O O Hf O Hf O O O O O Hf Hf O Hf Hf O O O O O O O O Al O O O Y O O O O Y O O O O Al O Al Y Al Y", "tags": "11110010100100000000010111100001010100101010001010110011000111111111001122212222211122112112121211111212111212122212112122121212122112212111212211111111111111111111", "positions_angstrom": [[7.927, 5.208, 8.832], [4.207, 1.896, 9.998], [0.083, 1.524, 11.499], [8.092, 8.76, 12.144], [0.617, 8.298, 5.848], [5.634, 7.336, 8.528], [4.927, 2.189, 11.445], [6.863, 6.361, 8.978], [1.511, 6.284, 11.742], [8.092, 10.269, 7.924], [0.619, 5.64, 5.983], [4.79, 8.015, 9.696], [3.835, 1.949, 5.357], [0.667, 4.243, 6.813], [4.625, 6.351, 7.702], [8.202, 0.136, 6.329], [4.425, 3.103, 7.599], [7.179, 9.641, 5.517], [0.771, 4.534, 8.412], [8.822, 2.155, 8.558], [4.677, 1.736, 8.437], [4.991, 0.879, 12.391], [8.435, 2.931, 7.191], [2.891, 6.821, 11.093], [4.234, 1.34, 14.966], [2.362, 3.379, 12.717], [4.289, 0.239, 13.715], [1.352, 7.004, 6.443], [7.817, 1.752, 6.206], [5.42, 7.312, 5.356], [9.778, 3.491, 6.491], [10.161, 9.056, 10.273], [3.579, 0.453, 6.0], [9.296, 2.522, 11.448], [2.006, 3.444, 6.381], [3.66, 8.236, 10.844], [9.753, 10.49, 5.849], [1.272, 7.04, 8.077], [3.25, 5.394, 16.151], [5.799, 8.831, 5.922], [2.391, 9.245, 10.228], [2.869, 7.014, 5.895], [10.021, 0.145, 12.282], [7.788, 0.97, 8.972], [6.238, 1.427, 8.761], [0.658, 9.84, 6.345], [8.114, 4.486, 10.254], [2.009, 0.063, 5.791], [9.272, 6.032, 8.452], [0.725, 9.852, 7.954], [8.103, 0.309, 10.421], [0.437, 6.182, 10.515], [3.978, 0.544, 7.578], [3.627, 3.347, 6.203], [7.084, 4.508, 14.172], [1.282, 2.207, 12.341], [5.976, 8.555, 7.515], [4.214, 4.76, 5.604], [7.401, 4.099, 7.714], [2.486, 3.342, 14.343], [0.989, 7.189, 12.955], [0.723, 0.907, 10.124], [7.955, 3.461, 11.479], [0.326, 6.006, 8.935], [8.996, 9.707, 11.254], [2.846, 10.14, 13.465], [0.964, 9.843, 9.595], [8.018, 4.32, 12.867], [4.566, 9.791, 5.439], [4.319, 6.324, 6.099], [5.388, 9.762, 14.551], [3.863, 3.22, 12.136], [6.784, 4.465, 22.112], [9.371, 2.712, 23.211], [4.121, 9.714, 23.204], [5.201, 0.232, 16.44], [9.374, 9.711, 23.208], [8.224, 0.965, 23.636], [5.375, 6.212, 21.628], [2.653, 6.214, 21.823], [1.537, 4.465, 22.115], [9.207, 3.778, 16.904], [7.66, 6.723, 17.711], [9.97, 2.768, 19.641], [9.37, 6.21, 23.21], [5.415, 4.467, 23.587], [4.535, 7.056, 18.758], [1.28, 4.248, 19.986], [0.165, 7.966, 23.577], [0.531, 2.658, 17.957], [3.969, 1.469, 19.496], [1.538, 7.965, 22.107], [6.137, 3.278, 14.421], [8.223, 4.465, 23.639], [3.995, 4.088, 18.85], [0.164, 4.46, 23.585], [8.913, 9.123, 18.796], [2.849, 2.504, 17.022], [8.797, 8.344, 16.84], [0.171, 9.833, 19.524], [9.9, 9.169, 15.271], [6.786, 7.959, 22.109], [6.472, 2.764, 11.341], [2.65, 2.716, 21.827], [6.542, 1.024, 19.994], [3.586, 9.972, 17.281], [6.593, 8.032, 20.049], [0.126, 2.707, 21.629], [2.479, 2.66, 19.001], [7.905, 6.21, 21.817], [1.263, 0.57, 15.44], [5.372, 2.722, 21.628], [6.788, 0.964, 22.109], [2.65, 9.715, 21.816], [7.84, 0.428, 18.568], [5.414, 0.966, 23.576], [5.554, 2.698, 19.335], [1.477, 6.34, 16.236], [8.224, 7.957, 23.636], [8.321, 2.49, 18.247], [7.9, 2.716, 21.822], [2.974, 7.968, 23.634], [9.519, 4.703, 18.785], [4.121, 2.716, 23.213], [0.603, 10.072, 17.566], [1.535, 0.964, 22.109], [9.312, 0.866, 19.901], [2.974, 0.963, 23.635], [6.616, 4.41, 19.94], [0.123, 9.716, 21.623], [5.415, 7.965, 23.58], [1.321, 2.622, 15.803], [6.36, 6.288, 19.172], [2.974, 4.468, 23.644], [4.123, 6.215, 23.213], [0.461, 6.121, 19.305], [5.373, 9.71, 21.62], [2.081, 6.063, 18.165], [6.288, 5.942, 14.26], [0.417, 4.547, 15.995], [0.13, 6.21, 21.63], [1.326, 1.121, 19.964], [0.164, 0.959, 23.583], [7.897, 9.712, 21.827], [10.004, 0.316, 16.034], [1.068, 8.017, 19.941], [8.375, 0.004, 16.674], [1.733, 4.768, 12.261], [6.384, 8.139, 13.362], [7.344, 7.844, 15.516], [1.935, 8.226, 15.685], [9.769, 2.137, 15.77], [6.198, 9.777, 17.918], [4.521, 3.482, 15.779], [7.963, 4.773, 15.622], [5.687, 2.011, 17.334], [10.359, 7.004, 17.397], [4.576, 8.531, 12.141], [6.828, 6.233, 16.129], [5.608, 5.333, 17.137], [2.013, 9.778, 16.528], [0.985, 9.177, 13.699], [3.868, 5.646, 17.856], [4.806, 9.267, 19.46]]}, "structure_after_r2SCAN": {"cell_angstrom": [10.5, 10.5, 29.0], "elements": "Si O Si O O Si Si O Si O O O O Si O Si O O O O Si O Si O O Si Si Si O O O O Si O O Si O O O Si O O O Si O Si O O O O O O O Si Si O O O O O O O Si Si Si O Si O O Si O O Hf Hf Hf Hf Hf O O O Hf Hf O Hf Hf O O O O O O Hf O O O O O O Hf Hf O Hf O O O O O O Hf O O O Hf O Hf O Hf Hf O O O O O Hf O Hf O O O O O Hf Hf O Hf Hf O O O O O O O O Al O O O Y O O O O Y O O O O Al O Al Y Al Y", "tags": "11110010100100000000010111100001010100101010001010110011000111111111001122212222211122112112121211111212111212122212112122121212122112212111212211111111111111111111", "positions_angstrom": [[7.947, 5.238, 8.776], [4.162, 1.932, 9.955], [0.042, 1.598, 11.431], [8.133, 8.753, 12.072], [0.617, 8.298, 5.848], [5.634, 7.336, 8.528], [4.932, 2.252, 11.365], [6.863, 6.361, 8.978], [1.404, 6.321, 11.759], [8.092, 10.269, 7.924], [0.619, 5.64, 5.983], [4.72, 7.943, 9.684], [3.835, 1.949, 5.357], [0.667, 4.243, 6.813], [4.625, 6.351, 7.702], [8.202, 0.136, 6.329], [4.425, 3.103, 7.599], [7.179, 9.641, 5.517], [0.771, 4.534, 8.412], [8.822, 2.155, 8.558], [4.677, 1.736, 8.437], [5.01, 0.919, 12.25], [8.435, 2.931, 7.191], [2.71, 7.125, 11.26], [3.921, 1.456, 14.596], [2.342, 3.45, 12.513], [4.092, 0.259, 13.432], [1.352, 7.004, 6.443], [7.817, 1.752, 6.206], [5.42, 7.312, 5.356], [9.778, 3.491, 6.491], [10.221, 9.112, 10.312], [3.579, 0.453, 6.0], [9.259, 2.584, 11.425], [2.006, 3.444, 6.381], [3.6, 8.399, 10.779], [9.753, 10.49, 5.849], [1.272, 7.04, 8.077], [2.992, 5.66, 15.701], [5.799, 8.831, 5.922], [2.426, 9.4, 10.083], [2.869, 7.014, 5.895], [9.969, 0.242, 12.226], [7.788, 0.97, 8.972], [6.238, 1.427, 8.761], [0.658, 9.84, 6.345], [8.203, 4.531, 10.183], [2.009, 0.063, 5.791], [9.279, 6.063, 8.366], [0.725, 9.852, 7.954], [8.078, 0.327, 10.415], [0.348, 6.327, 10.5], [3.978, 0.544, 7.578], [3.627, 3.347, 6.203], [6.857, 4.683, 13.93], [1.262, 2.261, 12.238], [5.976, 8.555, 7.515], [4.214, 4.76, 5.604], [7.401, 4.099, 7.714], [2.338, 3.591, 14.116], [0.905, 6.924, 13.195], [0.661, 0.987, 10.048], [7.934, 3.535, 11.401], [0.31, 6.021, 8.925], [8.998, 9.756, 11.223], [2.641, 10.214, 13.064], [0.961, 9.931, 9.562], [7.925, 4.442, 12.743], [4.566, 9.791, 5.439], [4.319, 6.324, 6.099], [5.101, 9.834, 14.406], [3.872, 3.279, 12.048], [6.377, 4.708, 21.731], [8.964, 2.955, 22.83], [3.714, 9.957, 22.823], [4.789, 0.457, 16.168], [8.966, 9.954, 22.827], [7.818, 1.208, 23.255], [4.968, 6.456, 21.247], [2.246, 6.457, 21.442], [1.13, 4.708, 21.734], [8.972, 3.921, 16.509], [7.352, 6.952, 17.445], [9.657, 2.939, 19.241], [8.964, 6.453, 22.829], [5.008, 4.71, 23.206], [4.152, 7.302, 18.364], [0.946, 4.47, 19.591], [-0.242, 8.21, 23.196], [0.236, 2.842, 17.527], [3.596, 1.729, 19.168], [1.131, 8.208, 21.726], [5.921, 3.443, 14.171], [7.816, 4.708, 23.258], [3.651, 4.328, 18.415], [-0.243, 4.703, 23.204], [8.554, 9.322, 18.458], [2.578, 2.654, 16.652], [8.55, 8.528, 16.524], [-0.211, 10.049, 19.168], [9.627, 9.314, 14.888], [6.38, 8.203, 21.728], [6.46, 2.841, 11.21], [2.243, 2.96, 21.446], [6.19, 1.266, 19.606], [3.202, 10.198, 17.078], [6.198, 8.271, 19.681], [-0.281, 2.95, 21.248], [2.143, 2.912, 18.61], [7.498, 6.454, 21.436], [1.003, 0.682, 15.079], [4.965, 2.966, 21.246], [6.381, 1.208, 21.728], [2.243, 9.958, 21.434], [7.49, 0.648, 18.167], [5.007, 1.209, 23.195], [5.197, 2.933, 18.992], [1.187, 6.477, 15.636], [7.817, 8.2, 23.255], [8.035, 2.668, 17.833], [7.493, 2.959, 21.441], [2.567, 8.211, 23.253], [9.235, 4.876, 18.348], [3.714, 2.959, 22.832], [0.204, 10.253, 17.201], [1.128, 1.207, 21.728], [8.932, 1.075, 19.535], [2.567, 1.206, 23.254], [6.248, 4.643, 19.576], [-0.284, 9.959, 21.242], [5.008, 8.208, 23.199], [1.058, 2.74, 15.424], [5.97, 6.523, 18.826], [2.567, 4.711, 23.263], [3.716, 6.458, 22.832], [0.158, 6.33, 18.812], [4.966, 9.953, 21.239], [1.736, 6.217, 17.669], [6.053, 6.105, 13.933], [0.162, 4.659, 15.55], [-0.277, 6.453, 21.249], [0.915, 1.39, 19.571], [-0.243, 1.203, 23.202], [7.49, 9.955, 21.446], [9.688, 0.476, 15.602], [0.704, 8.229, 19.531], [8.086, 0.168, 16.296], [1.758, 4.764, 11.85], [6.296, 8.3, 13.197], [7.111, 7.991, 15.231], [1.704, 8.44, 15.416], [9.496, 2.269, 15.34], [5.856, 9.99, 17.557], [4.254, 3.694, 15.474], [7.693, 5.003, 15.368], [5.37, 2.231, 17.005], [10.061, 7.149, 16.9], [4.557, 8.814, 11.992], [6.572, 6.416, 15.869], [5.292, 5.574, 16.8], [1.674, 9.963, 16.276], [0.836, 9.194, 13.486], [3.518, 5.905, 17.434], [4.426, 9.485, 19.092]]}, "run_times": ["melt and quench of 2 cells with the learned potential PET-MAD, 64 runs (164 atoms): 1,967 to 5,320 s each on 4 vCPUs (AMD EPYC, Intel Xeon).", "r²SCAN relaxation, 128 runs (164 atoms): 101 to 835 s each on 16 vCPUs (AMD EPYC, Intel Xeon).", "HSE06 single point, 4 runs (164 atoms): 487 to 615 s each on 16 vCPUs (AMD EPYC)."]}